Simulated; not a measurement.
{"property": "XPS core-level shifts at a defect", "host": "germanium", "formula": "Ge", "space_group": "Fd-3m", "defect": "an interstitial O next to an interstitial O", "symbol": "O_i–O_i(0)", "charge": 0, "series": ["Core-level shifts of O in germanium", "Core-level shifts of the host's atoms around an interstitial guest next to an interstitial O in germanium"], "method": "Every value is calculated by DFT, and not measured, in the plane-wave PAW program VASP 6.6.1. The cell has 216 sites, on the measured lattice (at 298 K, doi:10.1107/S0021889875010965), with one mean-value k-point, a cutoff of 410 eV, a finer grid for the density than usual and the PAW files Ge_GW and O. The Ge that gets a hole has Ge_d_GW instead, whose d shell is in the valence, both with the hole and without, but not in the relaxation or the table of atoms. The start is the lowest state of this charge in an earlier search of many sites, shapes and spins, in r²SCAN and HSE06. Its relaxation is in the meta-GGA r²SCAN, as a closed shell. That state's bonds, charges and core levels are used to choose at most three atoms, within 5.5 Å of the defect. On that structure, r²SCAN, the screened hybrid HSE06 and the GGA PBEsol give each one's binding energy as the difference of two total energies (ΔSCF), without and with a whole core hole. Its electron leaves the cell, the valence electrons relax, and the atoms and the other core electrons are held. The hole has no spin, and there is no spin–orbit coupling. Such an energy holds a constant of the PAW file, so only its shift is given, from a reference in the same supercell. Our own code aligns each cell with the perfect one by its far atoms' core levels, and takes out the potential of a charged defect's images, as Kumagai and Oba's point charges (Phys. Rev. B 89, 195205) in the crystal's calculated static permittivity. Bader charges are from critic2, with the smooth valence density summed in the whole density's basins, so they can differ from all-electron ones. The warm-ups start from neutral atoms' density, which in a charged cell draws a harmless warning from VASP's mixer (BRMIX).", "definitions": "A positive shift is to a higher binding energy. It's that between two peaks of one sample, with one Fermi level, in the limit of few defects. A defect that moves the Fermi level also moves all the peaks together, which isn't counted. A charged defect's own potential is counted, with no screening by free carriers or by a nearby defect of the other sign. The initial-state part is from the Kohn–Sham core level in the ground state, and the screening part is the rest, which is negative where the electrons screen the hole better than at the reference. The final state is the one that an SCF with a closed shell reached, and there are no satellites, widths or intensities. Few atoms lie beside a dilute defect, so a shift doesn't show that its peak could be seen. A small v is a vacancy.", "lab_check": "This method missed its lab check, whose mark was a mean miss of 25%. On 36 shifts of a host's atom with one or two known bonds changed, r²SCAN's mean miss was 0.63 eV, or 56% of the measured shifts' mean size (59% in HSE06 and 52% in PBEsol). Of the 34 that were measured at 0.3 eV or more, it gave 33 the right sign and 1 almost no shift, but it gave the smaller shift of Si–H in silicon the wrong sign. All are lines of O, C, Si, Ge or As, so no metal's line was checked, and none was measured at a lone defect in a bulk crystal. They are of the same bond at a surface, at an interface or in a film, where its strain, screening and charge differ. Our shift was too large in 13 of the 14 where our defect was charged (mostly O–H), and too small in 15 of the 22 where it was neutral. On 6 shifts between two forms of a guest, mostly in heavily doped or implanted samples, r²SCAN's mean miss was 2.55 eV (89%), with every sign right. Most of that miss is from two shifts in SiO₂ between forms of opposite charge, which it made about 2.5 times too large.", "known_error": "In our tests in r²SCAN, a cell about twice as large moved 35 shifts at 16 charged defects by a mean 0.02 eV (1.5% of their mean size) and at most 0.08, and 12 shifts at 6 neutral ones by a mean 0.04 eV (6%) and at most 0.15, at a deep defect in silicon. A cutoff of 600 eV with harder PAW files for the light elements moved 20 shifts by a mean 0.01 eV (0.7%). Like atoms' core levels in the perfect cells differ by up to 0.04 eV, and mostly by under 0.01, so a shift of under 0.1 eV means little. Searching 61 defects again, with three times the random moves, found a lower state at 7 of their 183 stable charges (4%).", "notes": ["With one k-point, atoms that should be alike beside a deep defect in silicon can differ in their places and shifts, and the most shifted of them is the one given. This host's narrow gap probably gives it the same error.", "In the lab check, r²SCAN gave this defect's Ge with 2 O at 1.79 Å and 2 Ge at 2.40 Å a 2p shift of +0.46 eV from the host's mean line."], "lines": [{"line": "O 1s", "atom": "O1", "which": "the defect's own O", "neighbours_in_r²SCAN": "2 Ge at 1.79 to 1.81 Å", "Bader_charge_in_r²SCAN_e": -1.2, "against": "the line of O_i(0) in the same crystal", "shift_eV": {"r²SCAN": 0.24, "HSE06": 0.25, "PBEsol": 0.2}, "agreement_between_methods": "The three methods agree on the sign. They span 0.05 eV, or 22% of their mean size.", "parts_in_r²SCAN_eV": {"initial_state": 0.27, "screening": -0.03}, "alignment_and_images_included_in_r²SCAN_eV": 0.01, "reference_sites_in_r²SCAN": [{"neighbours": "2 Ge at 1.79 Å", "Bader_charge_e": -1.22}]}, {"line": "O 1s", "atom": "O2", "which": "the defect's own O", "neighbours_in_r²SCAN": "2 Ge at 1.79 to 1.82 Å", "Bader_charge_in_r²SCAN_e": -1.21, "against": "the line of O_i(0) in the same crystal", "shift_eV": {"r²SCAN": 0.0, "HSE06": 0.0, "PBEsol": 0.02}, "agreement_between_methods": "The three methods agree that it's within 0.1 eV of zero. They span 0.02 eV.", "parts_in_r²SCAN_eV": {"initial_state": -0.03, "screening": 0.03}, "alignment_and_images_included_in_r²SCAN_eV": 0.01, "reference_sites_in_r²SCAN": [{"neighbours": "2 Ge at 1.79 Å", "Bader_charge_e": -1.22}]}, {"line": "Ge 2p", "atom": "Ge3", "which": "the Ge whose bonds the defect changes most, or one of several such, which is on or near a site of its own, 1.8 Å from the nearest part of the defect", "neighbours_in_r²SCAN": "2 O at 1.79 Å and 2 Ge at 2.40 Å", "Bader_charge_in_r²SCAN_e": 1.06, "against": "the line of Ge in the perfect crystal", "shift_eV": {"r²SCAN": 0.46, "HSE06": 0.45, "PBEsol": 0.38}, "agreement_between_methods": "The three methods agree on the sign. They span 0.08 eV, or 19% of their mean size.", "parts_in_r²SCAN_eV": {"initial_state": -0.08, "screening": 0.54}, "alignment_and_images_included_in_r²SCAN_eV": 0.03, "reference_sites_in_r²SCAN": [{"neighbours": "4 Ge at 2.45 Å", "Bader_charge_e": 0.0}]}], "structure_in_r²SCAN": {"shape": "One O lies between the sites, with 2 Ge at 1.79 to 1.81 Å. One O lies between the sites, with 2 Ge at 1.79 to 1.82 Å. Those two atoms are 2.62 Å apart.", "largest_force_eV_per_Å": 0.03, "triplet_above_the_closed_shell_at_this_structure_and_k_point_eV": 0.74, "references": {"O_i(0)": "One O lies between the sites, with 2 Ge at 1.79 Å. Of the host's other atoms, these have drawn apart: Ge–Ge from 2.45 to 3.36 Å."}, "primitive_cell_Å": ["0.0000 2.8289 -2.8289", "-2.8285 -2.8288 0.0000", "0.0000 2.8289 2.8289"], "supercell_matrix": [[3, 6, 3], [3, 0, 3], [3, 0, -3]], "nearest_image_Å": 17}, "run_times": ["r²SCAN relaxation in VASP, with core levels and a triplet's single point (218 atoms): 4,861 s on 16 vCPUs (AMD EPYC).", "r²SCAN relaxation of the perfect cell in VASP, with core levels (216 atoms): 403 s on 16 vCPUs (AMD EPYC).", "r²SCAN relaxation in VASP, with no result: 1,777 s on 16 vCPUs (Intel Xeon).", "r²SCAN relaxation in VASP, with core levels and a triplet's single point (217 atoms): 1,812 s on 32 vCPUs (AMD EPYC).", "r²SCAN single point in VASP, and its Bader charges in critic2, 3 runs (216 to 218 atoms): 897 to 1,301 s each on 16 vCPUs (AMD EPYC).", "r²SCAN single points without a core hole and with each, in VASP, from a semilocal warm-up, 4 runs (216 to 218 atoms): 807 to 2,878 s each on 16 vCPUs (AMD EPYC, Intel Xeon).", "HSE06 single point without a core hole, in VASP, from a semilocal warm-up, 5 runs (216 to 218 atoms): 1,335 to 3,059 s each on 16 vCPUs (AMD EPYC, Intel Xeon).", "HSE06 single point with a core hole, in VASP, from a semilocal warm-up, 5 runs (216 to 218 atoms): 1,995 to 2,972 s each on 16 vCPUs (AMD EPYC).", "PBEsol single points without a core hole and with each, in VASP, from a semilocal warm-up, 4 runs (216 to 218 atoms): 379 to 967 s each on 16 vCPUs (AMD EPYC).", "PBEsol single point without a core hole, in VASP, from a semilocal warm-up (216 atoms): 180 s on 16 vCPUs (AMD EPYC)."]}